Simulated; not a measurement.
{"formula": "Ca3MgO4", "space_group": "Pmmm", "property": "core-level shift in X-ray photoemission", "of": {"line": "Mg 2p", "reference": "magnesium, in space group 194"}, "method": {"name": "r²SCAN without spin–orbit coupling, with a core electron taken out of one atom in a supercell of 64 atoms, and the valence electrons relaxed (ΔSCF). Our own script subtracts the reference crystal's result", "program": "VASP 6.6.1, with our DFT code and pydefect 0.10.1 for a charged supercell's images", "known_error": "In our tests on 16 lines of oxides with a gap, 11 shifts were 0.4 to 1.5 eV above the measured ones, by 1.1 on average, and the others, which were Ti's and those of the narrow-gap Bi₂O₂Se, were up to 0.8 below them."}, "notes": ["The hole leaves the supercell charged. The screening part includes a correction of +0.64 eV for its periodic images, with the electrons' permittivity of 3.5 that our DFT code gives in r²SCAN.", "Where Mg is bonded to oxygen or fluorine, as here, its line is less sure than usual. In our tests on oxides, a second code's shifts differed from VASP's by 0.3 to 0.5 eV.", "Counted from the valence band's top, as the known error's measurements of such crystals are too, a shift tells as much of that top as of the atom's charge. Counted from the Fermi level, as most spectra are, the line would lie higher by up to that top's real distance from the conduction band. The top is r²SCAN's, whose error differs between kinds of state, so a small shift between two crystals with unlike tops may be the functional's.", "A positive shift is a higher binding energy than the reference's. The initial-state part is from the level's depth in the ground state, and the screening part is positive where the hole is screened less well than in the reference. Satellites, vibrations and surfaces are left out.", "The level's depth is from the crystal's own cell, and the screening part from two runs of the supercell with the same settings, with the hole and without. There the hole's atom is a species of its own, and the others may have softer PAW files.", "The reference was calculated at its measured structure.", "The remaining notes are on the crystal's structure and ground state.", "The gap in r²SCAN is typically 20 to 30% too narrow, by our tests."], "structure": {"cell": {"a": 3.284, "b": 4.7, "c": 6.607}, "sites": [["Ca", "1a", 0, 0, 0], ["Ca", "2t", 0.5, 0.5, 0.2577], ["Mg", "1c", 0, 0, 0.5], ["O", "1e", 0, 0.5, 0], ["O", "1g", 0, 0.5, 0.5], ["O", "2s", 0.5, 0, 0.2707]], "relaxed_in": "r²SCAN", "starting_structure": "a calculated one from the Open Quantum Materials Database"}, "values": {"binding_energy_from_the_valence_band_top_eV": 48.82, "binding_energy_shift_eV": -0.68, "initial_state_part_eV": -2.88, "screening_part_eV": 2.2, "counted_from": "the valence band's top", "reference_counted_from": "the Fermi level"}, "ground_state": {"method": "r²SCAN", "program": "our DFT code", "energy_above_hull_meV_per_atom": 85, "magnetic_order": "none"}, "run_times": {"this_property": ["Our DFT code, r²SCAN DFPT permittivity and Born charges with their ground state (8 atoms, 96 k-points, further k-points of its own for the field's response): 15 s on 4 vCPUs (AMD EPYC).", "pydefect, image-charge correction: 3 s on 4 vCPUs (AMD EPYC).", "Its runs, timed or not, include those on its reference."]}}